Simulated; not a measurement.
{"material": "amorphous Si₆₇P₂₈K₅ oxide", "family": "silicate glasses and oxynitrides", "design": {"base": "Si", "second": "P", "second_percent": 28, "third": "K", "third_percent": 5, "fourth": null, "fourth_percent": 0, "nitrogen": 0}, "nominal_atomic_percent": {"K": 1.63, "O": 67.37, "P": 9.14, "Si": 21.86}, "method": "One cell of this glass, which learned potentials quenched from the melt and DFT then relaxed. One cell's values scatter about the glass's. Springs kept the hot anions from pairing. So fast a quench leaves more disorder than a real glass has, and the composition may really crystallise or unmix. VASP then calculated the cells in r²SCAN+rVV10 at one k-point, without spin. A cell counts as relaxed if no force is over 0.15 eV/Å. A learned potential proposes how the ions follow a strain or a field, and directions in which it slides are pinned. That can leave one cell's modulus a fifth too high. The moduli are Voigt's averages, an upper bound. Neighbours are counted within 1.32 times the cation's usual distance to its three nearest anions, and their means are over the cations. The mean bond length averages each kind of bond's median. The formation energy is from the elements' crystals and molecules, whose runs had their own cutoff and k-meshes, with no correction. The electrons' responses are plain r²SCAN's. The spectrum is of independent electrons on a finer mesh, with the empty bands raised by HSE06's shift. Tauc's line is fitted where α is 30,000 to 200,000 per cm, and no gap is given where it ends well below the cells' lowest transitions. The index is at 633 nm, from ε∞ in a finite field, with that spectrum's dispersion.", "check_against_measurements": {"summary": "Against measurements on dense films and bulk glasses of oxides and oxynitrides, this method's mean error, and its root-mean-square error in a change, were: density 1% low and 5% (45 cases); Young's modulus 18% low and 21% (29 cases); index 1% high and 3% (34 cases); dielectric constant κ 3% low and 37% (76 cases); Tauc gap 13% low and 23% (31 cases, and 1 with no value). Over amorphous materials of all sorts, they were 1% high and 2% for 50 bond lengths, and 1% high and 13% for 53 coordination numbers. No formation energy or thermal conductivity was compared.", "properties": {"density": {"bar": "met", "least_change_taken_as_resolved": "12%"}, "Young's modulus": {"bar": "missed, with an error in a change of 21% (23% among films), against a bar of 11% and 64% for predicting no change", "least_change_taken_as_resolved": "26%"}, "refractive index": {"bar": "missed, with an error in a change of 4.1% among films, against a bar of 3.5% and 19% for predicting no change", "least_change_taken_as_resolved": "7%"}, "dielectric constant κ": {"bar": "missed, with an error in a change of 37% (45% among films), against a bar of 15% and 90% for predicting no change", "least_change_taken_as_resolved": "57%"}, "Tauc gap": {"bar": "missed, with an error in a change of 23%, against a bar of 9% and 39% for predicting no change", "least_change_taken_as_resolved": "26%"}, "mean bond length": {"bar": "missed, with an error in a change of 2.7% among films, against a bar of 2% and 22% for predicting no change", "least_change_taken_as_resolved": "4%"}, "mean coordination number": {"bar": "missed, with an error in a change of 13% (15% among films), against a bar of 10% and 69% for predicting no change", "least_change_taken_as_resolved": "17%"}}}, "atoms_in_the_cell": {"K": 1, "O": 67, "P": 9, "Si": 22}, "density_g_per_cm3": 2.445, "youngs_modulus_gpa": 59.359, "mean_coordination": 4.062, "mean_bond_length_angstrom": 1.655, "formation_energy_ev_per_atom": -2.72, "bulk_modulus_gpa": 44.727, "shear_modulus_gpa": 23.209, "failures": [], "structure_from_the_learned_potential": {"cubic_cell_side_angstrom": 11.057, "positions_angstrom": {"K": [[1.676, 8.785, 0.066]], "O": [[3.727, 7.525, 8.94], [5.722, 7.492, 7.008], [8.46, 0.642, 0.745], [10.324, 7.284, 7.062], [10.397, 5.814, 9.361], [6.268, 10.971, 2.518], [5.543, 5.66, 8.649], [8.24, 10.343, 9.59], [7.182, 9.724, 6.581], [6.108, 7.462, 10.418], [10.316, 0.184, 10.068], [1.482, 1.811, 0.243], [10.191, 4.594, 0.385], [3.562, 1.366, 4.325], [10.544, 3.236, 6.82], [5.223, 4.22, 1.244], [2.13, 2.101, 8.652], [2.383, 8.521, 6.784], [3.559, 3.219, 10.498], [1.034, 4.058, 9.958], [8.894, 3.856, 4.944], [10.728, 5.473, 5.54], [4.941, 3.423, 5.256], [2.414, 4.486, 4.698], [1.375, 8.171, 2.413], [10.167, 10.38, 7.424], [8.925, 5.24, 2.604], [7.858, 6.627, 8.112], [3.71, 10.7, 2.24], [9.11, 8.64, 5.474], [0.798, 5.744, 3.026], [10.419, 1.964, 1.839], [2.783, 5.988, 6.892], [5.203, 10.314, 0.082], [6.536, 5.192, 6.465], [1.485, 0.761, 2.745], [5.607, 9.487, 8.623], [2.29, 7.108, 4.507], [8.047, 1.685, 3.146], [0.127, 3.396, 4.326], [4.566, 5.973, 4.981], [8.196, 3.236, 1.099], [1.26, 7.304, 8.724], [1.045, 6.251, 0.181], [6.215, 3.101, 10.206], [4.983, 1.648, 1.033], [10.956, 7.656, 4.353], [7.792, 8.168, 1.142], [2.49, 10.064, 4.545], [2.265, 0.027, 6.946], [8.372, 1.856, 9.655], [5.811, 6.605, 1.651], [8.112, 10.571, 4.427], [6.076, 1.115, 4.915], [7.719, 5.744, 0.28], [8.532, 6.414, 4.91], [6.167, 0.877, 9.234], [10.155, 8.5, 9.449], [6.685, 8.476, 4.475], [4.25, 1.628, 6.936], [6.964, 2.84, 7.781], [4.525, 9.794, 6.237], [6.697, 4.798, 3.894], [3.529, 5.749, 2.367], [4.11, 5.961, 10.959], [3.707, 0.176, 9.155], [1.624, 3.365, 2.294]], "P": [[4.576, 5.64, 1.377], [6.559, 6.269, 7.563], [7.756, 9.219, 5.156], [1.096, 7.225, 3.49], [6.889, 2.232, 9.085], [10.352, 3.969, 5.582], [8.836, 0.502, 10.318], [6.965, 7.098, 0.631], [0.221, 5.271, 10.538]], "Si": [[5.061, 0.084, 1.486], [2.896, 9.86, 6.093], [4.853, 6.68, 9.703], [2.034, 2.778, 10.112], [2.553, 7.304, 7.802], [9.81, 9.974, 8.838], [1.27, 4.284, 3.582], [5.757, 9.132, 7.045], [2.806, 0.187, 3.487], [5.666, 4.831, 5.127], [0.982, 1.962, 1.795], [8.825, 1.912, 1.781], [8.746, 4.753, 1.097], [3.074, 1.029, 7.896], [8.273, 5.092, 4.083], [9.894, 7.103, 5.504], [2.995, 5.872, 5.275], [4.709, 1.851, 5.382], [7.069, 0.553, 3.777], [5.171, 10.693, 9.562], [4.955, 3.003, 0.198], [10.701, 7.231, 8.575]]}}, "structure_relaxed_by_dft": {"cubic_cell_side_angstrom": 11.089, "positions_angstrom": {"K": [[1.597, 8.817, 0.064]], "O": [[3.731, 7.531, 8.973], [5.744, 7.518, 7.048], [8.487, 0.659, 0.717], [10.317, 7.293, 7.087], [10.459, 5.826, 9.38], [6.294, 11.006, 2.525], [5.551, 5.679, 8.671], [8.268, 10.377, 9.609], [7.229, 9.75, 6.635], [6.122, 7.472, 10.454], [10.34, 0.194, 10.076], [1.506, 1.799, 0.251], [10.23, 4.658, 0.397], [3.577, 1.379, 4.341], [10.572, 3.239, 6.811], [5.252, 4.228, 1.24], [2.146, 2.109, 8.679], [2.442, 8.543, 6.798], [3.569, 3.224, 10.538], [1.024, 4.044, 10.014], [8.913, 3.872, 4.953], [10.738, 5.487, 5.557], [4.947, 3.444, 5.279], [2.414, 4.502, 4.703], [1.365, 8.188, 2.429], [10.227, 10.372, 7.448], [8.934, 5.25, 2.612], [7.872, 6.619, 8.135], [3.727, 10.753, 2.25], [9.131, 8.665, 5.478], [0.797, 5.765, 3.034], [10.458, 1.962, 1.823], [2.779, 6.006, 6.91], [5.216, 10.343, 0.087], [6.533, 5.22, 6.485], [1.497, 0.775, 2.767], [5.623, 9.515, 8.657], [2.274, 7.119, 4.522], [8.083, 1.676, 3.132], [0.109, 3.433, 4.32], [4.568, 5.996, 4.999], [8.243, 3.249, 1.086], [1.255, 7.357, 8.722], [1.092, 6.256, 0.145], [6.233, 3.104, 10.231], [5.02, 1.651, 1.032], [10.978, 7.666, 4.366], [7.792, 8.186, 1.155], [2.532, 10.095, 4.559], [2.286, 0.018, 6.971], [8.384, 1.856, 9.661], [5.826, 6.609, 1.647], [8.116, 10.609, 4.465], [6.097, 1.141, 4.915], [7.739, 5.766, 0.284], [8.545, 6.433, 4.922], [6.187, 0.877, 9.29], [10.174, 8.513, 9.489], [6.692, 8.52, 4.546], [4.261, 1.631, 6.95], [6.95, 2.83, 7.8], [4.566, 9.841, 6.267], [6.706, 4.816, 3.913], [3.552, 5.738, 2.376], [4.136, 5.962, 10.998], [3.728, 0.185, 9.176], [1.621, 3.377, 2.294]], "P": [[4.595, 5.64, 1.384], [6.567, 6.285, 7.59], [7.78, 9.261, 5.201], [1.088, 7.244, 3.504], [6.896, 2.232, 9.108], [10.372, 3.982, 5.582], [8.863, 0.511, 10.324], [6.978, 7.114, 0.636], [0.239, 5.283, 10.564]], "Si": [[5.083, 0.086, 1.492], [2.933, 9.893, 6.112], [4.864, 6.692, 9.739], [2.044, 2.775, 10.147], [2.565, 7.328, 7.822], [9.839, 9.99, 8.86], [1.272, 4.3, 3.58], [5.79, 9.161, 7.077], [2.823, 0.197, 3.503], [5.671, 4.852, 5.145], [0.992, 1.963, 1.798], [8.861, 1.918, 1.767], [8.774, 4.777, 1.096], [3.087, 1.035, 7.917], [8.284, 5.11, 4.093], [9.909, 7.123, 5.519], [2.996, 5.887, 5.289], [4.725, 1.868, 5.397], [7.093, 0.563, 3.785], [5.186, 10.723, 9.597], [4.975, 3.006, 0.196], [10.727, 7.256, 8.594]]}}, "run_times": ["melt and quench on the learned potential PET-MAD-S 1.6 (with VASP's single points, to correct its pressure), 6 runs (96 to 104 atoms): 4,687 to 5,685 s each on 4 vCPUs (AMD EPYC).", "r²SCAN+rVV10 relaxation in VASP, 6 runs (96 to 104 atoms): 238 to 661 s each on 16 vCPUs (AMD EPYC, Intel Xeon).", "r²SCAN response to a field in VASP, 4 runs (96 to 104 atoms): 1,009 to 2,187 s each on 16 vCPUs (AMD EPYC, Intel Xeon).", "r²SCAN response to a field in VASP (again, by damped steps, as the Born charges had missed their sum rule), 2 runs (96 to 99 atoms): 2,075 to 3,168 s each on 16 vCPUs (AMD EPYC).", "r²SCAN+rVV10 force constants in VASP, 4 runs (96 to 104 atoms): 474 to 941 s each on 16 vCPUs (AMD EPYC, Intel Xeon).", "r²SCAN+rVV10 elastic constants in VASP, 6 runs (96 to 104 atoms): 637 to 1,464 s each on 16 vCPUs (AMD EPYC, Intel Xeon).", "HSE06 levels in VASP, 4 runs (96 to 104 atoms): 86 to 222 s each on 16 vCPUs (AMD EPYC).", "r²SCAN optical spectrum in VASP, 4 runs (96 to 104 atoms): 399 to 569 s each on 16 vCPUs (AMD EPYC, Intel Xeon)."]}